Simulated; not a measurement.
{"formula": "Ag7Se2S2", "space_group": "Cm", "property": "orbital make-up of the electronic states", "method": {"name": "r²SCAN, with Löwdin's projections of the states", "program": "our DFT code", "known_error": "In our tests on 61 crystals, our DFT code and VASP agreed within 0.05 eV on a centre and 1 point on a share nine times in ten, but another choice of orbitals often changes a share by 10 to 60% of itself, and typically moves a centre by 0.1 eV, or by 0.3 for an early metal's d and 0.7 for a metal's p."}, "notes": ["Our DFT code projects the states on free atoms' orbitals, made orthogonal by Löwdin's method, and our own script averages over energy, so counts and shares are approximate.", "A shell's centre is the mean energy of the middle 80% of its filled states, over all its element's atoms, and its marks are the means around their 10% and 90% points. Its count includes its share of the bonds, so a formally empty shell has one too.", "Energies are from the Fermi level, and states are counted down to −12 eV, or −17 for Se 4p and S 3p. A shell may have gaps between its marks, so its centre is a mean and needn't be a level. Weight in a distant band can pull a mark far out, and the centre too.", "Densities of states are of both spins, and are converged to about 5%, except beside narrow peaks and in dips. Those at the Fermi level are averaged over about 0.1 eV, so beside a steep edge they take in its tail.", "The rest of the states lies in shells that aren't named, such as most elements' outer s, or in no orbital, as between the atoms. Most metals' empty p shells aren't projected on, so their neighbours' counts and shares take in part of that weight.", "These states are calculated without spin–orbit coupling, which would split Se 4p."], "values": {"filled_shells": {"Ag 4d": {"electrons_per_atom": 9.8, "centre_eV": -3.79, "lower_mark_eV": -5.1, "upper_mark_eV": -2.2}, "Se 4p": {"electrons_per_atom": 4.8, "centre_eV": -2.88, "lower_mark_eV": -5.4, "upper_mark_eV": -0.5}, "S 3p": {"electrons_per_atom": 4.9, "centre_eV": -2.91, "lower_mark_eV": -5.4, "upper_mark_eV": -0.4}}, "states_at_the_fermi_level_per_eV_per_atom": 0.39, "mean_states_per_eV_per_atom_in_ranges_from_the_fermi_level": {"−1.5 to 0 eV": 0.71, "−0.3 to 0 eV": 0.62, "0 to 0.3 eV": 0.24, "0 to 1.5 eV": 0.067}, "shares_at_the_fermi_level_percent": {"Se 4p": 34, "S 3p": 31, "Ag 4d": 29, "the rest": 6}, "states_at_the_fermi_level_per_eV_per_atom_of_its_element": {"Ag 4d": 0.18, "Se 4p": 0.72, "S 3p": 0.66}}, "structure": {"cell": {"a": 9.12, "b": 8.394, "c": 6.08, "beta": 90.51}, "sites": [["Ag", "2a", 0, 0, 0], ["Ag", "2a", 0.0668, 0, 0.5039], ["Ag", "2a", 0.4928, 0, 0.0877], ["Ag", "4b", 0.2323, 0.1938, 0.1875], ["Ag", "4b", 0.3285, 0.3029, 0.6757], ["Se", "2a", 0.3567, 0, 0.4657], ["Se", "2a", 0.8026, 0, 0.3202], ["S", "4b", 0.0809, 0.2691, 0.8607]], "relaxed_in": "r²SCAN", "starting_structure": "a calculated one from the Alexandria database"}, "ground_state": {"method": "r²SCAN", "program": "our DFT code", "energy_above_hull_meV_per_atom": 31, "magnetic_order": "none"}, "notes_on_the_results": {"notes": ["Within 1.5 eV of the Fermi level the density of states, per eV and atom and averaged over about 0.1 eV, is highest (0.88) at −1.00 eV. Within 1.5 eV of the Fermi level it is lowest (0.001) at +0.70 eV."]}, "run_times": {"this_property": ["Our DFT code, r²SCAN single point with density of states (11 atoms, 6×6×6 k-mesh, 11×11×11 k-mesh for the density of states): 91 s on 16 vCPUs (AMD EPYC)."]}}